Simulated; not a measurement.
{"formula": "AgSbTeO6", "space_group": "P-31c", "property": "lattice thermal conductivity", "of": {"temperature_K": 600}, "method": {"name": "the phonons' Boltzmann equation with three-phonon, four-phonon and isotope scattering, and wave-like tunnelling between branches, on forces from r²SCAN", "program": "The DFT code, phono3py 4.13 and FourPhonon 1.3, with our own scripts for the force constants", "known_error": "In our test of r²SCAN near 300 K on 44 crystals that are bonded in three dimensions, it lay typically 13% above single crystals' measured values and 50% above polycrystals', and one in ten was off by a factor of 2."}, "notes": ["The crystal is taken as perfectly ordered, and any mixing of its elements on one kind of site, as in a solid solution, would usually lower the conductivity, and greatly if their masses differ widely.", "The conductivity is a mean over directions, for the perfect lattice as it is at 0 K, whether or not that survives to this temperature.", "The force constants were fitted to the forces in 78 randomly displaced supercells, with Born charges found by perturbation theory with r²SCAN.", "The strongest bonds set the cubic forces' share, which says little of a loosely held atom.", "The carriers' medians are weighted by the heat that each mode carries, and that of the free path needn't be the product of the other two. These medians follow whichever modes still carry the heat, so more scattering can raise them.", "The carriers' speed along a direction is only its part that way, and the figures that name no direction are of the mean.", "Branches are counted from the lowest at each wavevector.", "The phonons' mesh has 405 wavevectors, and a listed mode's share of the heat is that of all its equivalent wavevectors together. The modes nearest Γ also stand for the longer waves that the mesh misses, so their shares, and those of the lowest frequencies, depend on the mesh. The four-phonon rates are sampled at random, so the lifetime and share of a mode that is scattered mostly that way can be far off.", "Tunnelling between branches is in the conductivity, and is left out of the shares of the heat and of the medians.", "Wavevectors q are in the reciprocal axes of the conventional cell.", "The values leave out spin–orbit coupling.", "The remaining notes are on the crystal's structure and ground state.", "r²SCAN puts Cu's and Ag's filled d levels too high, so such a compound's gap is typically 0.8 to 1.5 eV too narrow, and can close."], "caution": "Some of these results are doubtful; see the notes after them.", "values": {"conductivity_W_per_m_K": 2.0, "conductivity_by_axis_W_per_m_K": {"a": 2.7, "b": 2.7, "c": 0.58}, "isotopically_pure_conductivity_W_per_m_K": 2.0, "conductivity_in_100_nm_grains_W_per_m_K": 1.9, "conductivity_by_axis_within_one_100_nm_grain_W_per_m_K": {"a": 2.6, "b": 2.6, "c": 0.54}, "frequency_below_which_heat_is_carried_in_100_nm_grains_cm-1": {"50%": 136, "90%": 325}, "percent_of_heat_by_the_lowest_three_branches_in_100_nm_grains": 20, "lattice_thermal_diffusivity_mm2_per_s": 0.73, "isochoric_heat_capacity_MJ_per_m3_K": 2.76, "heat_carriers": {"median_free_path_nm": 3.3, "median_speed_km_per_s": 2.2, "median_lifetime_ps": 1.3, "percent_of_heat_capacity_that_carries_half_the_heat": 4.6}, "heat_carriers_along_the_best_direction": {"median_speed_km_per_s": 2.0, "median_lifetime_ps": 1.2, "percent_of_heat_capacity_that_carries_half_the_heat": 2.8}, "heat_carriers_along_the_worst_direction": {"median_speed_km_per_s": 1.1, "median_lifetime_ps": 3.0, "percent_of_heat_capacity_that_carries_half_the_heat": 0.6}, "frequency_below_which_heat_is_carried_cm-1": {"50%": 135, "90%": 310}, "percent_of_heat_by_frequency_cm-1": {"0 to 50": 22, "50 to 100": 21, "100 to 150": 13, "150 to 200": 14, "200 to 250": 4, "250 to 300": 16, "300 to 350": 6, "350 to 400": 1, "over 400": 4}, "percent_of_heat_by_branch": {"1": 7, "2": 11, "3": 3, "4": 7, "5": 5, "6": 4, "7 to 54": 62}, "modes_that_carry_the_most_heat": [{"branch": 4, "at": "q = (1/9, 0, 0)", "equivalent_wavevectors": 6, "frequency_cm-1": 49, "speed_km_per_s": 5.4, "lifetime_ps": 3.8, "percent_of_heat": 3.0}, {"branch": 4, "at": "q = (1/9, 0, 1/5)", "equivalent_wavevectors": 12, "frequency_cm-1": 50, "speed_km_per_s": 5.0, "lifetime_ps": 1.8, "percent_of_heat": 2.1}, {"branch": 5, "at": "q = (1/9, 0, 2/5)", "equivalent_wavevectors": 12, "frequency_cm-1": 55, "speed_km_per_s": 4.2, "lifetime_ps": 3.0, "percent_of_heat": 1.9}, {"branch": 2, "at": "q = (1/9, 0, 0)", "equivalent_wavevectors": 6, "frequency_cm-1": 23, "speed_km_per_s": 2.7, "lifetime_ps": 8.8, "percent_of_heat": 1.9}, {"branch": 2, "at": "q = (1/9, 0, 1/5)", "equivalent_wavevectors": 12, "frequency_cm-1": 25, "speed_km_per_s": 2.6, "lifetime_ps": 5.0, "percent_of_heat": 1.5}, {"branch": 3, "at": "q = (0, 0, 1/5)", "equivalent_wavevectors": 2, "frequency_cm-1": 21, "speed_km_per_s": 3.1, "lifetime_ps": 16, "percent_of_heat": 1.2}, {"branch": 2, "at": "q = (2/9, −1/9, 1/5)", "equivalent_wavevectors": 6, "frequency_cm-1": 40, "speed_km_per_s": 2.5, "lifetime_ps": 11, "percent_of_heat": 1.2}, {"branch": 1, "at": "q = (1/9, 0, 1/5)", "equivalent_wavevectors": 12, "frequency_cm-1": 21, "speed_km_per_s": 2.2, "lifetime_ps": 5.2, "percent_of_heat": 1.2}], "heat_capacity_weighted_anharmonic_linewidth_percent_of_frequency": 3.7, "that_linewidth_without_four_phonon_scattering_percent": 2.1, "cubic_forces_at_classical_thermal_displacements_percent_of_harmonic": 18, "four_phonon_percent_of_heat_carrying_phonons_scattering": 23, "tunnelling_percent_of_conductivity": 16}, "structure": {"cell": {"a": 5.25, "c": 10.4}, "sites": [["Ag", "2b", 0, 0, 0], ["Sb", "2c", "1/3", "2/3", 0.25], ["Te", "2d", "2/3", "1/3", 0.25], ["O", "12i", 0.0082, 0.3812, 0.6455]], "relaxed_in": "r²SCAN", "starting_structure": "a calculated one from the Alexandria database"}, "ground_state": {"method": "r²SCAN", "program": "dft", "energy_above_hull_meV_per_atom": 0, "magnetic_order": "none"}, "notes_on_the_results": {"notes": ["The conductivity would be 48% higher without four-phonon scattering, and unchanged in the relaxation-time approximation. The rise without four-phonon scattering is more than those collisions' share suggests, partly since it rests on modes with little other scattering, which are sampled coarsely.", "Our own correction for the longest sound waves, which phono3py's mesh samples poorly, gives 4% of the conductivity.", "The grains' walls are taken to scatter every phonon. The conductivity in grains includes 0.33 W/(m K) of tunnelling, which was calculated again with the walls' scattering added to the modes' widths. The values by axis within one grain include tunnelling.", "Tunnelling isn't calculated again for the mean values without four-phonon scattering and with one isotope of each element, but is held at 0.33 W/(m K).", "By the fitted force constants, the lowest optical mode at Γ is 33 cm⁻¹, moving the atoms mostly perpendicular to c, with 37% of its kinetic energy on Te, 35% on Sb and 28% on O; and the lowest mode of the waves that double the cell, at A, is 22 cm⁻¹, moving the atoms mostly perpendicular to c, with 30% of its kinetic energy on Te, 29% on Sb, 23% on O and 18% on Ag. Under 40 cm⁻¹ the fit can be off by tens of cm⁻¹, and can hide a weak instability. A mode can be low because its atoms are heavy, so these shares needn't show which atom is held most loosely.", "A separate calculation of its harmonic spectrum, by frozen waves, found no imaginary mode at its own wavevectors."]}, "run_times": {"this_property": ["Drawing of randomly displaced supercells: 2 s on 4 vCPUs (AMD EPYC).", "r²SCAN single point, 82 runs: from 9 s (54 atoms, 2×2×2 k-mesh) to 42 s (90 atoms, 12 k-points) on 16 vCPUs (AMD EPYC), summing to 26 min.", "r²SCAN DFPT permittivity and Born charges with their ground state (18 atoms, 196 k-points, further k-points of its own for the field's response): 72 s on 16 vCPUs (AMD EPYC).", "phono3py and FourPhonon, phonon Boltzmann transport with three-phonon scattering and randomly sampled four-phonon processes, after a fit of force constants to given forces (18 atoms, 405 three-phonon q-points): 4.0 min on 16 vCPUs (AMD EPYC).", "Together these used 8.3 vCPU-hours."]}}